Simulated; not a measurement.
{"formula": "NaTl", "space_group": "P6_3/mmc", "property": "electric field gradients and quadrupole couplings", "method": {"name": "r²SCAN", "program": "dft", "known_error": "In our tests on 74 crystals, 83 quadrupole couplings of various elements lay typically 10% from the measured ones, and within 25% four times in five, though small ones can be far off."}, "notes": ["The gradients are for atoms at rest. Vzz is the tensor's principal value of largest size. A coupling is the size of eQVzz/h, for the isotope's tabulated quadrupole moment Q (Stone, IAEA, INDC(NDS)-0833, 2021). A site's number counts its element's sites in the structure's order.", "Spin–orbit coupling is left out, which can move the gradients at and beside Tl. In our tests it moved some heavy elements' by next to nothing, and Bi's in Bi₂Se₃ by over half.", "We haven't compared a gradient at Tl1 and Tl2 with measurement, so the known error doesn't cover it.", "The remaining notes are on the crystal's structure and ground state.", "A real form can lie above another if it is made at high pressure or temperature. DFT can also misrank two forms, as r²SCAN puts rutile above anatase, and hcp Co above bcc."], "caution": "Some of these results are doubtful; see the notes after them.", "values": {"sites": {"Na": {"Vzz_1e21_V_per_m2": -0.12, "asymmetry": 0.0, "Vzz_axis": "along c (along its bonds to Na and Tl)", "isotope": "23Na", "quadrupole_coupling_size_MHz": 0.29, "highest_NQR_line_MHz": 0.145}, "Tl1": {"Vzz_1e21_V_per_m2": 24.6, "asymmetry": 0.0}, "Tl2": {"Vzz_1e21_V_per_m2": -14.9, "asymmetry": 0.0}}}, "structure": {"cell": {"a": 5.161, "c": 10.276}, "sites": [["Na", "4f", "1/3", "2/3", 0.5797], ["Tl", "2b", 0, 0, 0.25], ["Tl", "2c", "1/3", "2/3", 0.25]], "relaxed_in": "r²SCAN", "starting_structure": "a calculated one from the Materials Project"}, "ground_state": {"method": "r²SCAN", "program": "dft", "energy_above_hull_meV_per_atom": 47, "magnetic_order": "none"}, "notes_on_the_results": {"notes": ["At Tl1 and Tl2, a coarser mesh of k-points may change the gradient by up to a quarter, or by 0.04 × 10²¹ V/m² where it is small.", "The remaining notes are on the crystal's structure and ground state.", "The crystal lies 47 meV per atom above another structure of this formula, a measured one (COD 1522845) in space group Fd-3m."]}, "run_times": {"this_property": ["r²SCAN single point with electric field gradients (8 atoms, 2,048 k-points): 9 s on 16 vCPUs (AMD EPYC).", "r²SCAN single point with electric field gradients (8 atoms, 1,029 k-points): 16 s on 4 vCPUs (AMD EPYC).", "Together these used 3.5 vCPU-minutes."]}}